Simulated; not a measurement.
{"formula": "PdSn5As4", "space_group": "I4/mmm", "property": "orbital make-up of the electronic states", "method": {"name": "r²SCAN, with Löwdin's projections of the states", "program": "our DFT code", "known_error": "In our tests on 61 crystals, our DFT code and VASP agreed within 0.05 eV on a centre and 1 point on a share nine times in ten, but another choice of orbitals often changes a share by 10 to 60% of itself, and typically moves a centre by 0.1 eV, or by 0.3 for an early metal's d and 0.7 for a metal's p."}, "notes": ["Our DFT code projects the states on free atoms' orbitals, made orthogonal by Löwdin's method, and our own script averages over energy, so counts and shares are approximate.", "A shell's centre is the mean energy of the middle 80% of its filled states, over all its element's atoms, and its marks are the means around their 10% and 90% points. Its count includes its share of the bonds, so a formally empty shell has one too.", "Energies are from the Fermi level, and states are counted down to −12 eV, or −17 for Sn 5s, Sn 5p, As 4s and As 4p. A shell may have gaps between its marks, so its centre is a mean and needn't be a level. Weight in a distant band can pull a mark far out, and the centre too.", "Densities of states are of both spins, and are converged to about 5%, except beside narrow peaks and in dips. Those at the Fermi level are averaged over about 0.1 eV, so beside a steep edge they take in its tail.", "The rest of the states lies in shells that aren't named, such as most elements' outer s, or in no orbital, as between the atoms. Most metals' empty p shells aren't projected on, so their neighbours' counts and shares take in part of that weight.", "These states are calculated without spin–orbit coupling, which would split Sn 5p."], "structure": {"cell": {"a": 4.009, "c": 28.626}, "sites": [["Pd", "2a", 0, 0, 0], ["Sn", "2b", 0, 0, 0.5], ["Sn", "4e", 0, 0, 0.0953], ["Sn", "4e", 0, 0, 0.2991], ["As", "4e", 0, 0, 0.1985], ["As", "4e", 0, 0, 0.3966]], "relaxed_in": "r²SCAN", "starting_structure": "a calculated one from the Alexandria database"}, "values": {"filled_shells": {"Pd 4d": {"electrons_per_atom": 9.4, "centre_eV": -3.0, "lower_mark_eV": -4.2, "upper_mark_eV": -1.9}, "Sn 5s": {"electrons_per_atom": 1.5, "centre_eV": -6.81, "lower_mark_eV": -10.6, "upper_mark_eV": -1.7}, "Sn 5p": {"electrons_per_atom": 2.2, "centre_eV": null, "lower_mark_eV": null, "upper_mark_eV": -0.9}, "As 4s": {"electrons_per_atom": 1.7, "centre_eV": -10.77, "lower_mark_eV": -12.6, "upper_mark_eV": -5.0}, "As 4p": {"electrons_per_atom": 3.6, "centre_eV": -3.23, "lower_mark_eV": -7.5, "upper_mark_eV": -0.8}}, "states_at_the_fermi_level_per_eV_per_atom": 0.42, "mean_states_per_eV_per_atom_in_ranges_from_the_fermi_level": {"−1.5 to 0 eV": 0.46, "−0.3 to 0 eV": 0.38, "0 to 0.3 eV": 0.4, "0 to 1.5 eV": 0.36}, "shares_at_the_fermi_level_percent": {"As 4p": 36, "Sn 5p": 36, "Sn 5s": 16, "Pd 4d": 5, "As 4s": 3, "the rest": 4}, "states_at_the_fermi_level_per_eV_per_atom_of_its_element": {"Pd 4d": 0.2, "Sn 5s": 0.14, "Sn 5p": 0.3, "As 4s": 0.034, "As 4p": 0.38}}, "ground_state": {"method": "r²SCAN", "program": "our DFT code", "energy_above_hull_meV_per_atom": 90, "magnetic_order": "none"}, "notes_on_the_results": {"notes": ["Part of Sn 5p lies far down, among the s bands, which pull its lower mark down to −11.1 eV, and can pull its centre too, which comes out at −3.89 eV, so neither is given as a value.", "Within 1.5 eV of the Fermi level the density of states, per eV and atom and averaged over about 0.1 eV, is highest (0.64) at the lower end of that range. Within 1.5 eV of the Fermi level it is lowest (0.30) at +0.60 eV."]}, "run_times": {"this_property": ["Our DFT code, r²SCAN single point with density of states (10 atoms, 9×9×9 k-mesh, 17×17×17 k-mesh for the density of states): 37 s on 16 vCPUs (AMD EPYC)."]}}